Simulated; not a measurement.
{"formula": "Ta3Nb2Pt", "space_group": "P4/mmm", "property": "orbital make-up of the electronic states", "method": {"name": "r²SCAN, with Löwdin's projections of the states", "program": "our DFT code", "known_error": "In our tests on 61 crystals, our DFT code and VASP agreed within 0.05 eV on a centre and 1 point on a share nine times in ten, but another choice of orbitals often changes a share by 10 to 60% of itself, and typically moves a centre by 0.1 eV, or by 0.3 for an early metal's d and 0.7 for a metal's p."}, "notes": ["Our DFT code projects the states on free atoms' orbitals, made orthogonal by Löwdin's method, and our own script averages over energy, so counts and shares are approximate.", "A shell's centre is the mean energy of the middle 80% of its filled states, over all its element's atoms, and its marks are the means around their 10% and 90% points. Its count includes its share of the bonds, so a formally empty shell has one too.", "Energies are from the Fermi level, and states are counted down to −12 eV, or −17 for Ta 5d and Nb 4d. A shell may have gaps between its marks, so its centre is a mean and needn't be a level. Weight in a distant band can pull a mark far out, and the centre too.", "Densities of states are of both spins, and are converged to about 5%, except beside narrow peaks and in dips. Those at the Fermi level are averaged over about 0.1 eV, so beside a steep edge they take in its tail.", "The rest of the states lies in shells that aren't named, such as most elements' outer s, or in no orbital, as between the atoms. Most metals' empty p shells aren't projected on, so their neighbours' counts and shares take in part of that weight.", "These states are calculated without spin–orbit coupling, which would split Pt 5d and Ta 5d."], "values": {"filled_shells": {"Ta 5d": {"electrons_per_atom": 3.9, "centre_eV": -2.17, "lower_mark_eV": -5.0, "upper_mark_eV": -0.5}, "Nb 4d": {"electrons_per_atom": 4.4, "centre_eV": -1.88, "lower_mark_eV": -3.9, "upper_mark_eV": -0.5}, "Pt 5d": {"electrons_per_atom": 8.8, "centre_eV": -4.41, "lower_mark_eV": -5.7, "upper_mark_eV": -1.9}}, "states_at_the_fermi_level_per_eV_per_atom": 0.77, "mean_states_per_eV_per_atom_in_ranges_from_the_fermi_level": {"−1.5 to 0 eV": 1.08, "−0.3 to 0 eV": 0.8, "0 to 0.3 eV": 0.81, "0 to 1.5 eV": 0.73}, "shares_at_the_fermi_level_percent": {"Ta 5d": 46, "Nb 4d": 30, "Pt 5d": 7, "the rest": 16}, "states_at_the_fermi_level_per_eV_per_atom_of_its_element": {"Ta 5d": 0.72, "Nb 4d": 0.71, "Pt 5d": 0.34}}, "structure": {"cell": {"a": 3.313, "c": 9.57}, "sites": [["Ta", "1a", 0, 0, 0], ["Ta", "2g", 0, 0, 0.3354], ["Nb", "2h", 0.5, 0.5, 0.1714], ["Pt", "1d", 0.5, 0.5, 0.5]], "relaxed_in": "r²SCAN", "starting_structure": "a calculated one from the Alexandria database"}, "ground_state": {"method": "r²SCAN", "program": "our DFT code", "energy_above_hull_meV_per_atom": 95, "magnetic_order": "none"}, "notes_on_the_results": {"notes": ["Within 1.5 eV of the Fermi level the density of states, per eV and atom and averaged over about 0.1 eV, is highest (1.36) at −1.25 eV. It stays above half of that from −2.43 to +0.83 eV, which reaches beyond those 1.5 eV. Within 1.5 eV of the Fermi level it is lowest (0.39) at +1.45 eV."]}, "run_times": {"this_property": ["Our DFT code, r²SCAN single point with density of states (6 atoms, 484 k-points, 2,800-point k-mesh for the density of states): 43 s on 4 vCPUs (Intel Xeon)."]}}